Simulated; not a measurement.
{"formula": "Hf2TiZn3", "space_group": "P4/mmm", "property": "plasma frequency and Fermi velocity", "method": {"name": "r²SCAN", "program": "The DFT code and BoltzTraP2 26.3.1", "known_error": "In our tests on 28 metals, its plasma frequencies missed the measured ones by 13% in the median and were mostly too high, most of all in the magnets Fe and FeSn, at 1.7 and 2.6 times the measured."}, "notes": ["BoltzTraP2 interpolated the bands from 9000 irreducible k-points. The sums over the Fermi surface are at 300 K, without spin–orbit coupling. The plasma frequency is Drude's, unscreened. All electrons are taken to have one mean free path λ, which isn't calculated. Correlations that make electrons heavier are left out."], "values": {"plasma_frequency_eV": 2.18, "rms_fermi_velocity_1e5_m_per_s": 3.54, "resistivity_times_mean_free_path_1e-16_ohm_m2": 38.5, "lowest_plasma_frequency_eV": 2.04, "highest_plasma_frequency_eV": 2.25, "resistivity_times_mean_free_path_along_best_axis_1e-16_ohm_m2": 37.0, "resistivity_times_mean_free_path_along_worst_axis_1e-16_ohm_m2": 41.7}, "structure": {"cell": {"a": 3.226, "c": 9.701}, "sites": [["Hf", "2g", 0, 0, 0.3272], ["Ti", "1a", 0, 0, 0], ["Zn", "1d", 0.5, 0.5, 0.5], ["Zn", "2h", 0.5, 0.5, 0.1512]], "relaxed_in": "r²SCAN", "starting_structure": "a calculated one from the Alexandria database"}, "ground_state": {"method": "r²SCAN", "program": "dft", "energy_above_hull_meV_per_atom": 21, "magnetic_order": "none"}, "notes_on_the_results": {"notes": ["The plasma frequency is 2.25 eV in the ab plane and 2.04 along c, with a root mean square of 2.18. On their own k-mesh, these sums have 0.24 states per eV and atom at the Fermi level.", "The resistivity times λ is 37.0 × 10⁻¹⁶ Ω m² in the ab plane and 41.7 along c, with a harmonic mean of 38.5."]}, "run_times": {"this_property": ["r²SCAN single point with band energies, 7 runs (6 atoms, 432 k-points): from 15 s (bands at 84 k-points) to 29 s (bands at 320 k-points) on 4 vCPUs (AMD EPYC), summing to 2.8 min.", "r²SCAN single point with band energies, 8 runs (6 atoms, 432 k-points): from 8 s (bands at 480 k-points) to 24 s (bands at 2,250 k-points) on 16 vCPUs (AMD EPYC), summing to 2.3 min.", "BoltzTraP2, band interpolation and Boltzmann transport, 4 runs (6 atoms): from 5 s (5 bands, 84 irreducible k-points) to 20 s (6 bands, 1,265 irreducible k-points) on 4 vCPUs (AMD EPYC), summing to 38 s.", "BoltzTraP2, band interpolation and Boltzmann transport, 2 runs (6 atoms, 6 bands): 68 s (3,388 irreducible k-points) and 9.5 min (9,000 irreducible k-points) on 32 vCPUs (AMD EPYC).", "Together these used 6.5 vCPU-hours."]}}